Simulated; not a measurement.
{"formula": "La6PtO12", "space_group": "R-3", "property": "Raman spectrum", "method": {"name": "harmonic modes at Γ, from force constants by displacements in r²SCAN", "program": "The DFT code, with our own scripts for the modes and their symmetries", "known_error": "In our tests on 11 magnets with a gap, ten of them with a U, half of 62 measured Raman lines were met within 1.2%, and nine in ten within 3.8%."}, "notes": ["Only a few kinds of bond are examined in naming a mode's motion, so it may also stretch others.", "The magnetic order has less symmetry than the atoms, and the modes are averaged over its domains, so any splitting that it causes is left out.", "Scattering by magnons is left out.", "The values leave out spin–orbit coupling.", "The remaining notes are on the crystal's structure and ground state.", "The ground state's two gaps alone don't show whether spin–orbit coupling has inverted the bands.", "The magnetic orders were compared without spin–orbit coupling, which is strong on Pt, and can change which is lowest.", "r²SCAN can choose the wrong magnetic order, or give one to a crystal that really has none."], "caution": "The crystal's structure or ground state is in some doubt; see the notes after the results.", "values": {"lines_allowed_by_symmetry": 18, "strongest_line_cm-1": null, "strongest_line_percent_of_area": null, "strongest_line_efficiency_1e-9_per_cm_per_sr": null, "total_efficiency_1e-9_per_cm_per_sr": null, "lines": [{"frequency_cm-1": 85, "symmetry": "Eg", "kinetic_energy_and_motion": "La 95%"}, {"frequency_cm-1": 107, "symmetry": "Ag", "kinetic_energy_and_motion": "La 97%"}, {"frequency_cm-1": 116, "symmetry": "Eg", "kinetic_energy_and_motion": "La 97%"}, {"frequency_cm-1": 125, "symmetry": "Ag", "kinetic_energy_and_motion": "La 98%"}, {"frequency_cm-1": 166, "symmetry": "Ag", "kinetic_energy_and_motion": "La 75%, O 25%"}, {"frequency_cm-1": 177, "symmetry": "Eg", "kinetic_energy_and_motion": "O 83%, La 17%; turns PtO₆ groups"}, {"frequency_cm-1": 197, "symmetry": "Ag", "kinetic_energy_and_motion": "O 73%, La 27%; turns PtO₆ groups"}, {"frequency_cm-1": 211, "symmetry": "Eg", "kinetic_energy_and_motion": "La 77%, O 23%"}, {"frequency_cm-1": 280, "symmetry": "Eg", "kinetic_energy_and_motion": "O 95%; stretches La–O"}, {"frequency_cm-1": 284, "symmetry": "Ag", "kinetic_energy_and_motion": "O 99%; stretches La–O"}, {"frequency_cm-1": 306, "symmetry": "Eg", "kinetic_energy_and_motion": "O 94%; stretches La–O"}, {"frequency_cm-1": 329, "symmetry": "Ag", "kinetic_energy_and_motion": "O 100%; bends PtO₆ groups"}, {"frequency_cm-1": 353, "symmetry": "Eg", "kinetic_energy_and_motion": "O 99%; bends PtO₆ groups"}, {"frequency_cm-1": 362, "symmetry": "Ag", "kinetic_energy_and_motion": "O 98%; stretches La–O"}, {"frequency_cm-1": 436, "symmetry": "Ag", "kinetic_energy_and_motion": "O 99%; stretches La–O"}, {"frequency_cm-1": 472, "symmetry": "Eg", "kinetic_energy_and_motion": "O 100%; stretches Pt–O antisymmetrically"}, {"frequency_cm-1": 553, "symmetry": "Eg", "kinetic_energy_and_motion": "O 99%; stretches La–O"}, {"frequency_cm-1": 610, "symmetry": "Ag", "kinetic_energy_and_motion": "O 100%; stretches Pt–O symmetrically"}], "optical_modes_by_where_symmetry_allows_them": {"Raman": "9Ag + 9Eg", "infrared": "9Au + 9Eu"}}, "structure": {"cell": {"a": 10.319, "c": 9.938}, "sites": [["La", "18f", 0.0478, 0.2557, 0.6488], ["Pt", "3a", 0, 0, 0], ["O", "18f", 0.0377, 0.2279, 0.405], ["O", "18f", 0.0432, 0.1802, 0.894]], "relaxed_in": "r²SCAN", "starting_structure": "a calculated one from the Alexandria database"}, "ground_state": {"method": "r²SCAN", "program": "dft", "energy_above_hull_meV_per_atom": 51, "magnetic_order": "ferromagnetic"}, "notes_on_the_results": {"notes": ["The lines' areas aren't calculated. The DFT code gives a magnet's only in a GGA, and in PBEsol without a U this one has no gap, or almost none.", "A separate calculation of its harmonic spectrum, by frozen waves, found no imaginary mode at its own wavevectors.", "The remaining notes are on the crystal's structure and ground state.", "A distortion to a lower symmetry strains the crystal by up to 0.5% and shifts atoms by up to 0.06 Å, which is averaged out in the structure that is given.", "Without a U, the gap in r²SCAN of a compound with moments on an open d shell can be several times too narrow.", "By the formula's charges, its Pt has four 5d electrons, and in an octahedron spin–orbit coupling usually leaves such an ion with no moment (J = 0). So the real crystal may well have no moments on Pt, and no order of them. In our tests K₂OsBr₆ and Ba₂YIrO₆ kept their moments even with the coupling, though both are really non-magnetic (Warzanowski et al., doi:10.1103/PhysRevB.108.125120, 2023; and Hammerath et al., arXiv:1707.06027, 2017)."]}, "run_times": {"this_property": ["r²SCAN finite-difference Γ-point phonons with their ground state (19 atoms, 144 k-points, spin-polarised): 33 min on 16 vCPUs (Intel Xeon).", "PBEsol single point (19 atoms, 36 k-points, spin-polarised): 40 s on 4 vCPUs (Intel Xeon).", "Together these used 8.8 vCPU-hours."]}}